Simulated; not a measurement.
{"formula": "Ba2AmTeO6", "space_group": "R-3", "property": "relaxed structure and formation energy", "method": {"name": "r²SCAN", "program": "dft", "known_error": "On compounds of Pa to Cm in our tests, with or without rVV10, it missed over 50 measured formation enthalpies by 0.07 to 0.08 eV per atom and 147 volumes by 2.2% on average."}, "notes": ["DFT took every step of the relaxation. No distortion of lower symmetry was looked for, except any that an order of spins or orbitals brings, so the crystal may be unstable against one.", "The values with spin–orbit coupling rest on a further run, with no atom moved and the spins started along c. All the others leave it out. With Pa to Cm we haven't tested the coupling's effect on the formation energy against measurement, and it can differ much between functionals and between programs.", "The hull is built from a list of measured and predicted phases of these elements, in the same method. Most of those were relaxed by a learned potential and then loosely by DFT, which in a few left the potential's cell as it was.", "In our tests the cohesive energies of Th to Cm missed by up to 1 eV per atom.", "The density takes Am's mass number as 243.", "The states at the Fermi level are averaged over about 0.1 eV.", "A label such as Ba1 counts that element's sites, in the structure's order.", "Nearly all the compounds of Am from which the hull is built are copies of like elements' compounds, so a missing competing phase is likelier than usual.", "A partly filled 5f shell has several states in r²SCAN, and a calculation can end in one that is up to 0.1 eV per atom above the lowest, with another gap and another ranking of the magnetic orders. An order of the 5f electrons can distort a crystal far more here than it really does: in our tests it strained a cubic one by 3.5%. In our tests against measurement, r²SCAN bound trivalent americium too weakly, by about 0.8 eV for each Am atom, and tetravalent by 0.4. So it can make americium divalent where it really isn't.", "The moments on americium are the spins alone, without the orbital moment. In trivalent americium, the usual kind, the orbital moment cancels the spin, so americium may really have no moment.", "Americium has no stable isotope, so this crystal is radioactive.", "r²SCAN can give a metal moments that are too large, or that the real one lacks, and can choose the wrong order."], "caution": "Some of these results are doubtful; see the notes after them.", "values": {"formation_energy_eV_per_atom": -2.501, "energy_above_hull_meV_per_atom": 100, "cohesive_energy_eV_per_atom": 5.07, "band_gap_eV": 0.0, "states_at_fermi_level_per_eV_per_atom": 0.08, "unenhanced_sommerfeld_coefficient_mJ_per_K2_per_mol_of_atoms": 0.2, "density_g_per_cm3": 7.59, "volume_Å3_per_atom": 16.21, "magnetic_order": "ferromagnetic", "kind_of_order_is_decided_in_this_method": false, "net_moment_μB_per_formula_unit": 6.0, "formation_energy_with_spin_orbit_eV_per_atom": -2.512, "band_gap_with_spin_orbit_eV": 0.0, "states_at_fermi_level_with_spin_orbit_per_eV_per_atom": 0.14, "dimensions_of_bonding": 3, "is_polar": false, "nearest_neighbours_Å": {"Te–O": 1.96, "Am–O": 2.26, "Ba–O": 2.72}, "neighbours": {"Ba1": "12 O at 2.79 to 3.40 Å [distorted BaO₁₂ cuboctahedron]", "Ba2": "12 O (3 at 2.72 and 9 at 3.06 to 3.44 Å) [distorted BaO₁₂ cuboctahedron]", "Am": "6 O (3 at 2.26 and 3 at 2.39 Å) [AmO₆ octahedron, angles 86 to 93°]", "Te1": "6 O at 2.16 Å [TeO₆ octahedron]", "Te2": "6 O at 1.96 Å [TeO₆ octahedron]", "O1 and O2": "1 Te at 1.96 to 2.16 Å, 1 Am at 2.26 to 2.39 Å and 4 Ba at 2.72 to 3.44 Å"}, "shortest_distances_of_other_pairs_Å": {"Ba–Te": 3.59, "Ba–Am": 3.72}, "lowest_mixture_of_other_formulas": [{"formula": "Ba3TeO6", "space_group": "P-1", "share_of_atoms": 0.5, "formation_energy_eV_per_atom": -2.497, "structure_is_by_analogy": true}, {"formula": "Am11O20", "space_group": "P-1", "share_of_atoms": 0.282, "formation_energy_eV_per_atom": -3.176, "structure_is_by_analogy": true}, {"formula": "BaTeO3", "space_group": "P2_1/m", "share_of_atoms": 0.197, "formation_energy_eV_per_atom": -2.097, "structure_is_from": "the Materials Project"}, {"formula": "BaTe", "space_group": "Fm-3m", "share_of_atoms": 0.021, "formation_energy_eV_per_atom": -2.121, "structure_is_from": "the Materials Project"}], "energy_above_that_mixture_meV_per_atom": 100}, "structure": {"cell": {"a": 6.163, "c": 29.575}, "sites": [["Ba", "6c", 0, 0, 0.1215], ["Ba", "6c", 0, 0, 0.3741], ["Am", "6c", 0, 0, 0.2482], ["Te", "3a", 0, 0, 0], ["Te", "3b", 0, 0, 0.5], ["O", "18f", 0.0126, 0.5646, 0.6237], ["O", "18f", 0.0374, 0.568, 0.129]], "relaxed_in": "r²SCAN", "before_relaxation": {"source": "a guess, made by putting other elements into another crystal's structure, with its cell estimated from like compounds, by learned potentials and a fit to DFT's volumes", "space_group": "R-3", "cell": {"a": 6.135, "c": 14.808}, "sites": [["Ba", "6c", 0, 0, 0.2515], ["Am", "3a", 0, 0, 0], ["Te", "3b", 0, 0, 0.5], ["O", "18f", 0.035, 0.474, 0.2429]]}}, "notes_on_the_results": {"notes": ["The crystal's relaxation began in space group R-3 with 10 atoms in the primitive cell, and didn't keep that symmetry.", "Through its 12 O, each Ba shares faces with 6 Ba, 4 Am and 4 Te, and corners with 12 Ba. Through its 6 O, Am shares faces with 8 Ba, and corners with 6 Te. Through its 6 O, each Te shares faces with 8 Ba, and corners with 6 Am.", "The formation energy is relative to bcc Ba, distorted double hcp Am (antiferromagnetic in r²SCAN, unlike the real metal), trigonal Te and O₂ molecules.", "Another structure of this formula, one built by analogy with a form of Ba₂CaTeO₆, in space group Fm-3m, lies 18 meV per atom above the crystal.", "The relaxed crystal is itself among the listed phases, one built by analogy with a form of Ba₂SrTeO₆.", "The magnetic order is undecided, since an order that lay near or below parallel spins in rougher runs has no final run on this structure.", "Its Fermi level lies about 0.7 eV below a gap of about 0.4 eV, with 2 holes between them for every 20 atoms. r²SCAN puts the filled 5f levels of americium too high and the empty ones too low, which can close a gap, and then makes its magnetic order unreliable. Such salts are usually insulators, so the real crystal may well have a gap."]}, "run_times": {"relaxation_and_ground_state": ["r²SCAN single point, 3 runs (10 atoms, spin-polarised): from 12 s (5×5×5 k-mesh, light settings) to 55 s (6×6×6 k-mesh, light settings) on 4 vCPUs, summing to 94 s.", "r²SCAN single point, 16 runs (spin-polarised): from 16 s (10 atoms, 5×5×5 k-mesh, light settings) to 4.6 min (20 atoms, 256 k-points) on 16 vCPUs, summing to 24 min.", "r²SCAN relaxation, 7 runs (spin-polarised): from 92 s (10 atoms, 6×6×6 k-mesh, 6 steps) to 72 min (40 atoms, 72 k-points, 15 steps) on 16 vCPUs, summing to 2.5 h.", "r²SCAN single point with band energies, 3 runs (20 atoms, 256 k-points, spin-polarised): from 88 s (bands at 83 k-points) to 5.6 min (bands at 379 k-points) on 16 vCPUs, summing to 12 min.", "r²SCAN single point with density of states (20 atoms, 75 k-points, 600-point k-mesh for the density of states, spin-polarised): 49 s on 16 vCPUs (AMD EPYC).", "r²SCAN+SOC single point with density of states (20 atoms, 75 k-points, 600-point k-mesh for the density of states): 12 min on 16 vCPUs (AMD EPYC).", "Together these used 53 vCPU-hours."]}}